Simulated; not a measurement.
{"what": "The passage of one Ga atom through graphene with a single C vacancy.", "series": ["Metals through graphene with a single C vacancy (the metal changes)", "Ga through openings in graphene (the opening changes)"], "method": "Plane-wave PAW DFT in our DFT code, with a smooth cutoff about 390 eV, Gaussian smearing of 0.05 eV, a dipole correction and a search for lower electronic states at each minimum and top. Structures, and every value that names no other method, are from r²SCAN+rVV10 on a shifted 2×2 k-mesh, at its own lattice constant. The values of HSE06+rVV10, rev-vdW-DF2, RPBE are single points at those structures, and not their own minima or saddles. HSE06's rVV10 has our DFT code's own fitted damping. RPBE has no dispersion. Each value under energies includes the change that r²SCAN+rVV10 gave on a shifted 4×4 k-mesh. The periodic cell is neutral, with one guest, and the sheet free-standing, with no substrate, metal film or field. Energies are static, with no zero-point or thermal terms, and with collinear spin and no spin–orbit coupling.", "search": "The learned potential PET-MAD-S 1.6 proposed the structures: it dropped the atom on up to ten spots of each face (or of one, where they're alike) and put it at 16 random places in the sheet, all within 2.3 Å of the defect's middle, and relaxed 9 ways through, of which 1 had its minima relaxed in DFT. The minima and tops given here were then relaxed in r²SCAN+rVV10, with every atom free and the cell fixed, the tops by a climbing elastic band. The atom was also dropped into the widest channel in r²SCAN+rVV10 itself. The path is the lowest over all those hops, which may be joined through copies by symmetry. Hops that looked far lower than the highest weren't climbed. No path was tried on which the atom stays behind in place of one of the sheet's, so a lower route may exist.", "lab_check": "The barriers are unchecked, as we found no measured one for a metal's passage through a known opening. Against related measurements, mostly on supported sheets or bulk crystals, r²SCAN+rVV10 missed two of our marks. Taking a top under the free atom's energy plus 0.3 eV as passable, it gave 4 of 5 reported outcomes (3 of them inferred with DFT's help), but not the only one that was blocked, Au at bilayer silica. For K on graphene it gave a binding 46% (0.46 eV) stronger, and a height just over 7% lower, than those on graphite, against marks of 25% and 7%. It met our marks on 6 bond lengths in graphene's holes (1.2% off on average; 4 are EXAFS fits of N-doped carbon powders) and on adatoms' sites and magnetism (5 of 6 right, but not Co's site).", "known_errors": "The search can miss a lower path or minimum. A second one, with other random starts and twice the effort, moved 5 of 58 random cases' barriers by over 0.1 eV: one down by 0.4 eV (53%), and four up by 8 to 14%. Another learned potential led DFT to a barrier over 0.1 eV lower in 2 of 27 (by 4 to 5%), and to such a deeper minimum in 1 of 28 (by 7% of its binding). Cells about twice as large moved 10 barriers by 0.05 eV on average (1.5% of their mean, but 45% of the smallest), and their binding energies by up to 7%, though the cases that depend most on the k-mesh weren't among them. In 4 cases VASP, on the same structures, differed by up to 0.02 eV in the barrier (at most 8%) and up to 0.13 eV in the binding energy (29% of that one).", "definitions": "A minimum counts if the guest has pulled none of the sheet's atoms from its place and lies within 3.1 Å of the defect's axis, or else only where no other was found. A landing is the lowest such one that an atom dropped from that side relaxed into, which can lie within the sheet, or at which the proposed paths stopped at over 0.5 Å from the middle on that side, if the way from there has the same top. A barrier is the path's top over that landing, so it leaves out the energy to get away again afterwards. The binding energy is the free atom's and the empty sheet's, less that of the deepest minimum that counts, which needn't lie on the path. A height is over the sheet's middle plane, as that lies about the atom. The solid metal is α-Ga.", "empty_sheet": {"cell": "C71", "unstrained_lattice_constant_A": 2.455, "faces_are_alike": true, "widest_straight_channel_radius_to_the_nuclei_A": 1.4, "buckling_A": 0.01, "cell_moment_muB": {"r²SCAN+rVV10": 2.0, "HSE06+rVV10": 2.0, "rev-vdW-DF2": 1.86, "RPBE": 1.96}, "work_function_of_the_upper_face_eV": 4.51, "about": "This is the lowest form that was found from starts near the plain cut. One whose atoms have hopped to other sites could be lower.", "largest_move_as_the_opening_relaxed_A": 0.2}, "free_atom_moment_muB": {"r²SCAN+rVV10": 1.0, "HSE06+rVV10": 1.0, "rev-vdW-DF2": 1.0, "RPBE": 1.0}, "outcome": "In r²SCAN+rVV10 the opening holds the atom 3.5 eV more tightly than the perfect sheet does, so getting away costs more than passing.", "energies": {"barrier_from_above_eV": {"r²SCAN+rVV10": 1.45, "HSE06+rVV10": 1.3, "rev-vdW-DF2": 1.69, "RPBE": 1.92}, "binding_energy_eV": {"r²SCAN+rVV10": 4.53, "HSE06+rVV10": 4.66, "rev-vdW-DF2": 4.23, "RPBE": 3.64}, "top_over_the_free_atom_eV": {"r²SCAN+rVV10": -3.07, "HSE06+rVV10": -3.36, "rev-vdW-DF2": -2.54, "RPBE": -1.72}, "deepest_minimum_over_the_solid_metal_eV": {"r²SCAN+rVV10": -1.5}, "top_over_the_solid_metal_eV": {"r²SCAN+rVV10": -0.04}, "deepest_minimum_over_an_adatom_on_the_perfect_sheet_eV": {"r²SCAN+rVV10": -3.54, "HSE06+rVV10": -3.66, "rev-vdW-DF2": -3.21, "RPBE": -3.16}, "top_over_an_adatom_on_the_perfect_sheet_eV": {"r²SCAN+rVV10": -2.09, "HSE06+rVV10": -2.36, "rev-vdW-DF2": -1.52, "RPBE": -1.24}}, "agreement": {"barrier_from_above": "The 4 functionals span 0.62 eV (43% of r²SCAN+rVV10's value), and agree on the sign.", "binding_energy": "The 4 functionals span 1.02 eV (23% of r²SCAN+rVV10's value), and agree on the sign.", "top_over_the_free_atom": "The 4 functionals span 1.64 eV (53% of r²SCAN+rVV10's value), and agree on the sign."}, "rates": {"about": "log₁₀ of the passages a second of an atom at the upper landing, by Arrhenius's law with an assumed, and not calculated, attempt frequency of 10¹³ per second. It leaves out getting away on the far side, and the atom's leaving by easier ways.", "at_100_C": {"r²SCAN+rVV10": -6.6, "HSE06+rVV10": -4.6, "rev-vdW-DF2": -9.8, "RPBE": -12.9, "spread_in_decades": 8.4}, "at_400_C": {"r²SCAN+rVV10": 2.1, "HSE06+rVV10": 3.3, "rev-vdW-DF2": 0.3, "RPBE": -1.4, "spread_in_decades": 4.6}}, "landing_from_above": {"height_A": 1.06, "nearest_neighbours_A": {"C": [1.83, 1.83, 1.83]}, "guest_hirshfeld_moment_muB": 0.0, "guest_bader_charge_e": 1.19, "largest_move_of_a_sheet_atom_A": 0.95, "cell_moment_muB": {"r²SCAN+rVV10": 0.0, "HSE06+rVV10": 0.0, "rev-vdW-DF2": 0.0, "RPBE": 0.0}, "work_function_of_the_upper_face_eV": 4.68}, "top_of_the_path": {"height_A": 0.06, "nearest_neighbours_A": {"C": [1.74, 1.75, 1.75]}, "guest_hirshfeld_moment_muB": 0.07, "guest_bader_charge_e": 1.31, "largest_move_of_a_sheet_atom_A": 0.71, "cell_moment_muB": {"r²SCAN+rVV10": 1.0, "HSE06+rVV10": 1.0, "rev-vdW-DF2": 0.0, "RPBE": 0.0}, "about_the_moments": "On the finer k-mesh r²SCAN+rVV10 gives the cell 0.76 μB, so these moments, and the splitting of any levels, come partly from the coarser one.", "work_function_of_the_upper_face_eV": 4.52, "energy_of_bending_the_sheet_alone_eV": 2.17}, "path": {"about": "From above to below, in r²SCAN+rVV10, without the finer mesh. Energies count from the landing from above, and the images' include the smearing's entropy.", "steps": [{"minimum_eV": 0.0, "height_A": 1.06, "nearest_neighbours_A": {"C": [1.83, 1.83, 1.83]}}, {"hop": "climbed", "top_eV": 1.39, "images_height_A": [1.06, 1.02, 0.06, -1.0, -1.06], "images_eV": [0.0, 0.44, 1.42, 0.46, 0.0], "images_cell_moment_muB": [0, 0, 0, 0, 0]}, {"minimum_eV": 0.0, "height_A": -1.06, "nearest_neighbours_A": {"C": [1.83, 1.83, 1.83]}}], "crosses_this_far_from_the_axis_A": 0.0}, "structures": {"about": "Cartesian positions in Å, from r²SCAN+rVV10, of the guest and of 24 of the sheet's atoms about its way.", "cell": [[14.728, 0.0, 0.0], [-7.364, 12.755, 0.0], [0.0, 0.0, 14.0]], "empty": ["C 1.19 -0.51 0.00", "C -1.14 1.99 0.00", "C 0.15 1.29 0.00", "C -1.18 3.46 0.00", "C 1.15 -1.98 0.00", "C 2.40 -2.75 0.00", "C 2.46 0.05 0.00", "C 3.68 -0.68 0.00", "C 1.28 2.10 0.00", "C 2.53 1.46 0.00", "C 0.02 4.21 0.00", "C 1.25 3.53 0.00", "C 3.66 -2.09 0.00", "C 3.73 2.15 0.00", "C -3.73 -0.74 0.00", "C -3.72 -2.15 0.00", "C -2.50 -2.86 0.00", "C -2.50 -0.04 0.00", "C -1.37 -0.79 0.00", "C -3.65 2.10 0.00", "C -2.43 1.38 0.00", "C 0.00 -4.21 0.00", "C -1.28 -2.15 0.00", "C -0.02 -2.79 0.00"], "landing_from_above": ["Ga 0.00 0.00 1.58", "C 1.46 -0.84 0.85", "C -1.25 2.21 0.48", "C 0.00 1.68 0.86", "C -1.24 3.58 0.11", "C 1.30 -2.18 0.48", "C 2.48 -2.86 0.09", "C 2.54 -0.03 0.48", "C 3.72 -0.71 0.09", "C 1.25 2.21 0.48", "C 2.47 1.43 0.42", "C 0.00 4.27 0.01", "C 1.24 3.58 0.11", "C 3.70 -2.14 -0.01", "C 3.67 2.12 0.12", "C -3.72 -0.71 0.09", "C -3.70 -2.14 -0.01", "C -2.48 -2.86 0.09", "C -2.54 -0.03 0.48", "C -1.46 -0.84 0.85", "C -3.67 2.12 0.12", "C -2.47 1.43 0.42", "C 0.00 -4.24 0.10", "C -1.30 -2.18 0.48", "C 0.00 -2.86 0.41"], "top_of_the_path": ["Ga -0.01 -0.03 0.05", "C 1.42 -0.88 -0.47", "C -1.26 2.23 0.03", "C -0.04 1.68 -0.28", "C -1.26 3.63 0.01", "C 1.29 -2.21 -0.13", "C 2.51 -2.90 -0.10", "C 2.53 -0.05 -0.50", "C 3.75 -0.73 -0.34", "C 1.23 2.22 -0.41", "C 2.45 1.42 -0.48", "C 0.00 4.30 -0.12", "C 1.24 3.62 -0.27", "C 3.71 -2.15 -0.20", "C 3.67 2.12 -0.37", "C -3.74 -0.72 0.35", "C -3.71 -2.14 0.30", "C -2.49 -2.89 0.30", "C -2.53 -0.02 0.50", "C -1.42 -0.84 0.71", "C -3.68 2.13 0.23", "C -2.46 1.43 0.30", "C 0.00 -4.26 0.13", "C -1.28 -2.19 0.42", "C 0.01 -2.85 0.16"]}, "run_times": ["relaxation with r²SCAN+rVV10 in our DFT code (2 atoms): 4 s on 8 vCPUs (AMD EPYC).", "starting structures, relaxed by the learned potential PET-MAD-S 1.6 (71 atoms): 60 s on 4 vCPUs (AMD EPYC).", "r²SCAN+rVV10 relaxations in our DFT code, with searches for lower electronic states, 17 runs (71 to 72 atoms): 144 to 320 s each on 16 vCPUs (AMD EPYC).", "a search for resting places and paths, by the learned potential PET-MAD-S 1.6 (72 atoms): 600 s on 8 vCPUs (AMD EPYC).", "r²SCAN+rVV10 climbing elastic band in our DFT code, with a search for lower electronic states at its top, 2 runs (72 atoms): 433 to 466 s each on 16 vCPUs (AMD EPYC).", "single points in our DFT code, with searches for lower electronic states, by r²SCAN+rVV10, rev-vdW-DF2, RPBE, 4 runs (1 to 72 atoms): 187 to 546 s each on 16 vCPUs (AMD EPYC).", "HSE06+rVV10 single point in our DFT code, started from r²SCAN+rVV10's, with searches for lower electronic states, 4 runs (1 to 72 atoms): 18 to 30 s each on one H200.", "single points in our DFT code, with searches for lower electronic states, by r²SCAN+rVV10 (71 atoms): 155 s on 16 vCPUs (AMD EPYC).", "r²SCAN+rVV10 relaxation of the solid metal in our DFT code (4 atoms): 41 s on 8 vCPUs (Intel Xeon)."]}